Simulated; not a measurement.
{"formula": "MnTi4S8", "space_group": "P-3m1", "property": "electric field gradients and quadrupole couplings", "method": {"name": "r²SCAN+rVV10", "program": "dft", "known_error": "In our tests on 74 crystals, none a known magnet or with a U, 83 quadrupole couplings lay typically 10% from the measured ones, but small ones can be far off, and in four salts with nearly degenerate d orbitals Fe's Mössbauer splittings were mostly 1.6 to 3 times too large."}, "notes": ["The gradients are for atoms at rest. Vzz is the tensor's principal value of largest size. A coupling is the size of eQVzz/h, for the isotope's tabulated quadrupole moment Q (Stone, IAEA, INDC(NDS)-0833, 2021). A site's number counts its element's sites in the structure's order.", "The gradients are those of the magnetic state, whose order, uneven filling of the orbitals or slight distortion can give a site a gradient or an asymmetry that the structure's symmetry forbids. Where it makes a site's atoms differ, the largest is given. An NQR line leaves out the hyperfine field of that order, which would split it.", "The remaining notes are on the crystal's structure and ground state.", "Without a U, r²SCAN+rVV10 can turn an insulating sulfide or selenide with moments into a metal, as r²SCAN did GaV₄S₈ in our tests, though most such metals had no gap in HSE06 either.", "r²SCAN+rVV10 can give a metal moments that are too large, or that the real one lacks, and can choose the wrong order."], "caution": "The crystal's structure or ground state is in some doubt; see the notes after the results.", "values": {"sites": {"Mn": {"Vzz_1e21_V_per_m2": -2.63, "asymmetry": 0.0, "Vzz_axis": "along c", "isotope": "55Mn", "quadrupole_coupling_size_MHz": 21.0, "highest_NQR_line_MHz": 6.29}, "Ti1": {"Vzz_1e21_V_per_m2": -1.44, "asymmetry": 0.0, "isotope": "49Ti", "quadrupole_coupling_size_MHz": 8.63, "highest_NQR_line_MHz": 1.85}, "Ti2": {"Vzz_1e21_V_per_m2": -1.51, "asymmetry": 0.0, "isotope": "49Ti", "quadrupole_coupling_size_MHz": 9.02, "highest_NQR_line_MHz": 1.93}, "S1": {"Vzz_1e21_V_per_m2": 0.44, "asymmetry": 0.0, "isotope": "33S", "quadrupole_coupling_size_MHz": 0.735, "highest_NQR_line_MHz": 0.367}, "S2": {"Vzz_1e21_V_per_m2": -1.31, "asymmetry": 0.0, "isotope": "33S", "quadrupole_coupling_size_MHz": 2.2, "highest_NQR_line_MHz": 1.1}, "S3": {"Vzz_1e21_V_per_m2": -1.18, "asymmetry": 0.0, "isotope": "33S", "quadrupole_coupling_size_MHz": 1.99, "highest_NQR_line_MHz": 0.994}, "S4": {"Vzz_1e21_V_per_m2": -0.2, "asymmetry": 0.0, "isotope": "33S", "quadrupole_coupling_size_MHz": 0.329, "highest_NQR_line_MHz": 0.165}}}, "structure": {"cell": {"a": 3.449, "c": 23.124}, "sites": [["Mn", "1a", 0, 0, 0], ["Ti", "2c", 0, 0, 0.1327], ["Ti", "2c", 0, 0, 0.3768], ["S", "2d", "1/3", "2/3", 0.0654], ["S", "2d", "1/3", "2/3", 0.3164], ["S", "2d", "1/3", "2/3", 0.5632], ["S", "2d", "1/3", "2/3", 0.8099]], "relaxed_in": "r²SCAN+rVV10", "starting_structure": "a calculated one from the Materials Project"}, "ground_state": {"method": "r²SCAN+rVV10", "program": "dft", "energy_above_hull_meV_per_atom": 73, "magnetic_order": "ferrimagnetic", "kind_of_order_is_decided_in_this_method": false}, "notes_on_the_results": {"notes": ["By Löwdin's projections, Mn's d orbitals hold 5.55 electrons, and dxy + dx²−y² − (dxz + dyz)/2 − dz² is −0.09, with z along the axis of Vzz. These counts move charge from anions to cations, so they compare only between sites with like neighbours, and to about 0.03 electron. A positive imbalance makes Vzz more positive, but uneven p orbitals, which aren't counted, often outweigh it.", "At Ti1, Ti2, S1, S2, S3 and S4, a coarser mesh of k-points may change the gradient by up to a quarter, or by 0.04 × 10²¹ V/m² where it is small.", "The remaining notes are on the crystal's structure and ground state.", "The crystal lies 73 meV per atom above another structure of this formula, one built by analogy with a form of FeTi₄S₈, in space group C2/m.", "The magnetic order is undecided, since the lowest states are too close to rank with confidence."]}, "run_times": {"this_property": ["r²SCAN+rVV10 single point with electric field gradients, 2 runs (13 atoms, spin-polarised): 26 s (450 k-points) and 36 s (900 k-points) on 16 vCPUs.", "r²SCAN+rVV10 single point (13 atoms, 450 k-points, spin-polarised): 29 s on 16 vCPUs (AMD EPYC).", "Together these used 24 vCPU-minutes."]}}